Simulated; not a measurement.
{"formula": "Y6AuC3", "space_group": "P2_1/m", "property": "magnetic ground state among collinear orders", "method": {"name": "r²SCAN", "program": "dft", "known_error": "On metals with no moment on V to Ni or in an f shell in our tests, it told rightly whether a magnet has a net moment or is an antiferromagnet in 4 of 7, gave moments to 7 of 18 that have no magnetic order, and made weak magnets' moments several times too large. Its competing phases and elements may have used any of our builds. Put on one zero, their energies agreed within 0.13 meV per atom in nine of ten, but about one magnetic run in fifty ended in another state."}, "notes": ["The values with spin–orbit coupling rest on a further run, with no atom moved and the spins started along c. All the others leave it out.", "The polarisation is averaged over about 0.1 eV."], "caution": "Some of these results are doubtful; see the notes after them.", "structure": {"cell": {"a": 10.849, "b": 3.654, "c": 11.392, "beta": 108.92}, "sites": [["Y", "2e", 0.0368, 0.25, 0.376], ["Y", "2e", 0.2543, 0.25, 0.6705], ["Y", "2e", 0.4422, 0.25, 0.2341], ["Y", "2e", 0.639, 0.25, 0.0525], ["Y", "2e", 0.6799, 0.25, 0.5674], ["Y", "2e", 0.8615, 0.25, 0.8687], ["Au", "2e", 0.1339, 0.25, 0.8912], ["C", "2e", 0.2363, 0.25, 0.2859], ["C", "2e", 0.4647, 0.25, 0.8532], ["C", "2e", 0.8464, 0.25, 0.467]], "relaxed_in": "r²SCAN", "starting_structure": "a calculated one from the Alexandria database"}, "values": {"magnetic_order": "ferromagnetic", "kind_of_order_is_decided_in_this_method": true, "net_moment_μB_per_formula_unit": 0.48, "magnetisation_T": 0.026, "spin_polarisation_at_fermi_level_percent": 9, "with_spin_orbit": {"net_spin_moment_μB_per_formula_unit": 0.45}, "without_it_on_the_same_k_points": {"net_spin_moment_μB_per_formula_unit": 0.44}, "list_of_orders": [{"order": "parallel spins", "energy_meV_per_magnetic_atom": -3.6}, {"order": "no moments", "energy_meV_per_magnetic_atom": 0}]}, "ground_state": {"method": "r²SCAN", "program": "dft", "energy_above_hull_meV_per_atom": 50}, "notes_on_the_results": {"notes": ["By their coarse meshes of k-points, the list's energies can be several meV off.", "The moment lies between the atoms. DFT often gives a metal weak moments that the real one lacks, so this one's may not be real.", "This is the lowest state found from ten collinear starts. The list's distances and energies, per magnetic atom, are from rougher runs with fewer k-points, on the structure relaxed from parallel spins. With the two compared states relaxed and with the full k-points, the best other state lies 7.7 meV per magnetic atom higher. Most of the moment lies outside the spheres of the atoms that count as magnetic, so these energies aren't couplings between those atoms' spins. The atoms that count as magnetic here are half of the Y."]}}